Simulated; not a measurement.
{"formula": "FeZn5", "space_group": "Cmmm", "property": "magnetic ground state among collinear orders", "method": {"name": "r²SCAN", "program": "dft", "known_error": "On metals of V to Ni other than oxides and halides in our tests, it told rightly whether a magnet has a net moment or is an antiferromagnet in 82 of 96, made strong magnets' net moments 14% too large on average, and gave moments to 13 of 22 that have no magnetic order. Its competing phases and elements may have used any of our builds. Put on one zero, their energies agreed within 0.13 meV per atom in nine of ten, but about one magnetic run in fifty ended in another state."}, "notes": ["The moments are spins alone, and a site's is that within a sphere whose radius is about 0.4 of its atom's shortest bond.", "A label such as Zn1 counts that element's sites, in the structure's order.", "r²SCAN puts the magnetic metals Cr, Fe and Co too low in energy beside many of their compounds, so one that has been made can seem unstable, most of all where that element is among its competing phases.", "Plain r²SCAN's moments in the antiferromagnetic metals that we tested were about right where the measured ones are large, but 1 to 2 μB too high where those are about 2 μB or less. Plain r²SCAN also gives moments, small or large, to many metals that have no magnetic order."], "caution": "Some of these results are doubtful; see the notes after them.", "values": {"magnetic_order": "antiferromagnetic", "kind_of_order_is_decided_in_this_method": true, "net_moment_μB_per_formula_unit": 0.0, "site_moments_μB": {"Fe": [2.55, -2.55], "Zn1": [0.05, -0.05], "Zn2": [0.03, -0.03]}, "list_of_orders": [{"order": "the ground state's order (spins opposed in none of the Fe–Fe pairs at 3.76 Å, none at 3.79 Å and all at 5.93 Å)", "energy_meV_per_magnetic_atom": -26}, {"order": "parallel spins", "energy_meV_per_magnetic_atom": 0}, {"order": "spins opposed in none of the Fe–Fe pairs at 3.76 Å, all at 3.79 Å and none at 5.93 Å", "energy_meV_per_magnetic_atom": 29}, {"order": "spins opposed in all of the Fe–Fe pairs at 3.76 Å, all at 3.79 Å and half at 5.93 Å", "energy_meV_per_magnetic_atom": 43}]}, "structure": {"cell": {"a": 3.78, "b": 11.241, "c": 3.781}, "sites": [["Fe", "2a", 0, 0, 0], ["Zn", "2c", 0.5, 0, 0.5], ["Zn", "4i", 0, 0.3337, 0], ["Zn", "4j", 0, 0.1629, 0.5]], "relaxed_in": "r²SCAN", "starting_structure": "a calculated one from the Alexandria database"}, "ground_state": {"method": "r²SCAN", "program": "dft", "energy_above_hull_meV_per_atom": 14}, "notes_on_the_results": {"notes": ["By their coarse meshes of k-points, the list's energies can be several meV off.", "Spins are parallel out to 5.35 Å, and opposed in all of the Fe–Fe pairs at 5.93 Å and in all at 7.03 Å. The spins form alternating (010) layers, 5.6 Å apart.", "This is the lowest state found from seven collinear starts. The list's distances and energies, per Fe, are from rougher runs with fewer k-points, on the structure relaxed from parallel spins. With the two compared states relaxed and with the full k-points, this state lies 32 meV per Fe below parallel spins. The list leaves out further states, from +55 up."]}}